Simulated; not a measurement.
{"compound": "Fe(C6H4NS)(C5H5)", "formula": "C11H9FeNS", "g_per_mol": 243.1, "ligands_with_charges_guessed_from_their_bond_lengths": {"C6H4NS": "bound by 5 C", "C5H5": "c1cc[cH-]c1, bound by 5 C"}, "crystal": "The start is a measured structure (at 183 K, Hess et al., 2014, doi:10.1021/ic403169z; COD 4337883). As it's used here, it's in Pnma and is made of molecules, with 4 C11H9FeNS in a primitive cell.", "method": "Plane-wave PAW DFT in VASP 6.6.1, at 520 eV, without spin–orbit coupling. rev-vdW-DF2 relaxed the crystal, with its cell and in its starting symmetry unless a mode at Γ proved clearly unstable, and the free molecule. r²SCAN-D4, r²SCAN+rVV10 and, in all but the dearest crystals, PBE0-D4 are single points on those structures. The compound is taken to stay this crystal and to evaporate whole: melting, other crystal forms, the loss of a ligand and decomposition weren't calculated, so a value doesn't show that it can be sublimed. Each molecule is in a cube that keeps it over 9 Å from its images, with a dipole correction. The crystal's k-mesh is 2×2×2 for its energies, in a primitive cell of 8.8×9.8×11.1 Å. PBE0's exact exchange is cut off at 7 Å in both phases. No larger or smaller molecule was tried in the vapour. Every method shares rev-vdW-DF2's harmonic vibrations. The crystal has no thermal expansion or disorder, which overstates the entropy of sublimation and the pressure. The gas is ideal, with one conformer and any mirror image. Above its melting point the real pressure is the liquid's, which is lower. The vibrations come from finite differences, of 0.007 Å in the gas and 0.007 Å in the crystal, in a cell of 184 atoms at one k-point, with Phonopy and no dipole–dipole correction. Imaginary modes count as real, and none as under 8 cm⁻¹. By our own approximation, each group that can turn has a weak further spring, so that its entropy tends to a free rotor's and doesn't grow without limit.", "known_errors": ["In a check against measurements, rev-vdW-DF2 met our marks for enthalpies and temperatures, but missed our mark for changes between like compounds. They're mostly halides, carbonyls, cyclopentadienyls and β-diketonates, with no amide or alkoxide. Some vibrations, single points and gases' shapes were redone after its first scores.", "On 69 measured crystals the enthalpy's mean error was 13% in rev-vdW-DF2, 13% in r²SCAN-D4, 19% in r²SCAN+rVV10 and 11% in PBE0-D4, with biases of +8%, +3%, +17% and +3%. Part of that is the measurements', as two of one compound differ by 13% on average, in the 39 that have several. In rev-vdW-DF2 the change between 92 like pairs was off by 14 kJ/mol (81% of its mean size), with the right sign in 40 of the 53 changes of 10 kJ/mol or more.", "On 29, the kelvins at which a measured pressure is reached were off by 8%, 12%, 8% and 12%, in that order of methods, and the pressures by a mean 1.0, 1.6, 1.0 and 1.7 powers of ten. For the 16 metal-organics, hypothetical packings included, log10 of the calculated pressure over the measured one averaged +1.2, +1.9, +0.1 and +2.4, and 9 M(acac)3's entropies of sublimation were 12 to 20% too high, which r²SCAN+rVV10's high enthalpies offset.", "Hypothetical packings were off by 24% in 25 enthalpies and 15% in 6 temperatures, in rev-vdW-DF2. The worst temperature, ZrBr4's, was off by -44%.", "A second DFT program, our DFT code, repeated 44 early crystals' static energies on the same structures. It differed by a mean 1.5% in r²SCAN+rVV10, but was always lower in rev-vdW-DF2: by 4 to 7% for compounds with carbon, and by up to 18% for halides.", "In small crystals, 680 eV (six tested) or finer grids (five) moved the static energies by 0.6% at most. Another 3 Å on the least vacuum and the mesh's least repeat (eleven) moved them by up to 0.3%, or 2% in SbI3. A larger cell for the vibrations moved six crystals' entropies by up to 1.6%, and their lowest optical modes by up to 7%, but in 39 whose first cell had forces of over 0.04 eV/Å it moved the entropy by up to 6%, and in 17 of those a low mode by 10 to 58%. ", "For a random 30 early molecules of over 35 atoms, a longer search of the gas's shapes, from another seed, gained at most 0.6 kJ/mol (0.3% of the static energy). "], "spin": {"net_unpaired_electrons": "0", "about": "No other spin of the crystal's own molecule was calculated."}, "sublimation": [{"change": "Fe(C6H4NS)(C5H5), crystal → Fe(C6H4NS)(C5H5), gas", "static_energy_kJ_per_mol": {"rev-vdW-DF2": 108.4, "r²SCAN-D4": 99.6, "r²SCAN+rVV10": 112.3, "PBE0-D4": 101.3, "range": "12.7 kJ/mol, 12% of their mean size"}, "enthalpy_at_298_K_kJ_per_mol": {"rev-vdW-DF2": 102.9, "r²SCAN-D4": 94.1, "r²SCAN+rVV10": 106.8, "PBE0-D4": 95.8, "range": "12.7 kJ/mol, 13% of their mean size"}, "entropy_at_298_K_and_1_bar_J_per_mol_K": 209, "zero_point_change_kJ_per_mol": -3.1}], "vapour_pressure_over_the_crystal": {"°C": [25, 75, 125, 175], "log10_Pa": {"r²SCAN-D4": [1.8, 3.6, 4.9], "r²SCAN+rVV10": [-2.8, -0.1, 1.9, 3.4], "PBE0-D4": [-0.8, 1.6, 3.3, 4.7]}, "K_at_which_it_is_133_Pa_(1_Torr)": {"rev-vdW-DF2": 390, "r²SCAN-D4": 356, "r²SCAN+rVV10": 405, "PBE0-D4": 363, "range": "49 K, 13% of their mean size"}}, "parts_of_the_first_static_energy_kJ_per_mol": {"parting_the_rigid_molecules_in_rev-vdW-DF2": 113.8, "their_relaxing_in_the_gas_in_rev-vdW-DF2": -5.4, "the_D4_term_of_r²SCAN-D4": 55.5, "the_D4_term_of_PBE0-D4": 93.9}, "in_rev-vdW-DF2": {"mean_bonds_Å": {"measured": {"Fe–C": 2.043}, "relaxed_crystal": {"Fe–C": 2.036}, "gas": {"Fe–C": 2.033}}, "crystal": {"density_g_per_cm3": 1.696, "short_contacts_between_molecules_Å": {"C···H": 2.76, "N···H": 2.66, "H···H": 2.27}, "lowest_optical_modes_at_Γ_cm-1": "31 37 37 42 46 47 47 50 50 54 54 57", "space_group": "Pnma", "hall_symbol": "-P 2ac 2n", "cell_Å_and_degrees": [9.756, 8.755, 11.147, 90.0, 90.0, 90.0], "fractional_sites": "Fe 0.7009 0.2500 0.5676; S 0.5979 0.2500 0.2888; N 0.7423 0.2500 0.0649; C 0.6840 0.2500 0.1568; C 0.5106 0.1681 0.6087; C 0.6091 0.1176 0.6953; C 0.6700 0.2500 0.7490; C 0.8935 0.3319 0.5328; C 0.7968 0.3841 0.4455; C 0.7366 0.2500 0.3914; H 0.4478 0.0962 0.5510; H 0.6360 0.9993 0.7136; H 0.7514 0.2500 0.8157; H 0.9534 0.4041 0.5926; H 0.7705 0.5024 0.4265"}, "gas": {"Fe(C6H4NS)(C5H5)": {"search": "The learned potential OrbMol-v2 relaxed 24 shaken starts, with any groups turned, and no other isomer tried. DFT relaxed the shape that it has in the crystal's start, and the potential's lowest. The second ended lower, by 3.5 kJ/mol. One ring was then turned halfway to its next atom and it was relaxed again, which gained under 0.3 kJ/mol, if anything.", "ligand_atoms_at_bonding_distance": "Fe has 10 C", "dipole_D": 4.29, "symmetry_within_0.3_Å": {"symmetry_number": 1, "is_chiral": true}, "lowest_modes_cm-1": "37 44 81 121 164 219 256 320 369 384 390 405", "structure_Å": "Fe -0.571 -0.181 0.556; S 1.982 -0.472 -1.738; N 1.703 2.358 -1.991; C 1.803 1.197 -1.872; C -1.253 1.717 0.244; C -1.922 1.115 1.359; C -1.495 0.902 -0.908; C -2.576 -0.073 0.896; C -2.312 -0.203 -0.507; C 0.678 -0.693 2.082; C 0.075 -1.861 1.510; C 1.391 -0.001 1.052; C 0.397 -1.899 0.115; C 1.211 -0.745 -0.164; H -0.638 2.614 0.266; H -1.912 1.480 2.384; H -1.095 1.079 -1.904; H -3.150 -0.766 1.506; H -2.650 -1.014 -1.149; H 0.587 -0.371 3.117; H -0.550 -2.580 2.036; H 1.948 0.928 1.149; H 0.083 -2.648 -0.609"}}}, "run_times": ["r²SCAN single point on a molecule, to choose its spin, in VASP (23 atoms): 73 s on 16 vCPUs (AMD EPYC).", "rev-vdW-DF2 relaxation of a crystal and its cell in VASP (92 atoms): 658 s on 16 vCPUs (AMD EPYC).", "rev-vdW-DF2 force constants of a crystal by finite differences in VASP, 2 runs (184 atoms): 7,154 to 8,522 s each on 16 vCPUs (AMD EPYC, Intel Xeon).", "phonons and free energies from the force constants, in Phonopy (92 atoms): 5 s on 4 vCPUs (AMD EPYC).", "single points on a crystal, up to r²SCAN+rVV10, in VASP (92 atoms): 248 s on 16 vCPUs (Intel Xeon).", "single points on a crystal, up to PBE0, in VASP (92 atoms): 2,869 s on 16 vCPUs (Intel Xeon).", "rev-vdW-DF2 single point on a molecule in its crystal's shape, in VASP (23 atoms): 118 s on 16 vCPUs (AMD EPYC).", "a search of a molecule's shapes, with the learned potential OrbMol-v2 (23 atoms): 48 s on 8 vCPUs (Intel Xeon).", "rev-vdW-DF2 relaxation of a molecule in VASP, 3 runs (23 atoms): 505 to 810 s each on 16 vCPUs (AMD EPYC).", "rev-vdW-DF2 force constants of a molecule by finite differences in VASP, 3 runs (23 atoms): 1,382 to 1,551 s each on 16 vCPUs (AMD EPYC, Intel Xeon).", "single points on a molecule, up to r²SCAN+rVV10, in VASP (23 atoms): 272 s on 16 vCPUs (Intel Xeon).", "single points on a molecule, up to PBE0, in VASP (23 atoms): 147 s on 16 vCPUs (AMD EPYC)."]}